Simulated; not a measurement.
{"formula": "NaZnHP2O7", "space_group": "P-1", "property": "effective masses", "method": {"name": "r²SCAN without spin–orbit coupling or phonons, as the bare bands' conductivity masses, averaged over each edge's carriers at 300 K", "program": "The DFT code and BoltzTraP2 26.3.1", "known_error": "We have no test on bands as narrow as its holes', whose masses depend strongly on the functional, and whose real carriers often hop as small polarons, while in our tests the electrons' masses of 12 semiconductors were 8% off HSE06's."}, "notes": ["A carrier's mass is the harmonic mean over directions.", "The distance to the next band is the least at one k-point, among the states within 0.1 eV of the edge.", "Coordinates of k are in the reciprocal axes of the conventional cell.", "The remaining notes are on the crystal's structure and ground state.", "The gap in r²SCAN is typically 20 to 30% too narrow, by our tests."], "structure": {"cell": {"a": 6.523, "b": 6.484, "c": 6.687, "alpha": 83.99, "beta": 66.47, "gamma": 87.5}, "sites": [["Na", "2i", 0.1885, 0.3411, 0.261], ["Zn", "2i", 0.2177, 0.8527, 0.8768], ["H", "2i", 0.0773, 0.7145, 0.2973], ["P", "2i", 0.2384, 0.3588, 0.7804], ["P", "2i", 0.3353, 0.8785, 0.3647], ["O", "2i", 0.1171, 0.4098, 0.6291], ["O", "2i", 0.1352, 0.1698, 0.9459], ["O", "2i", 0.1626, 0.8825, 0.5948], ["O", "2i", 0.2292, 0.7944, 0.2162], ["O", "2i", 0.2648, 0.5372, 0.8968], ["O", "2i", 0.452, 0.0794, 0.2522], ["O", "2i", 0.4851, 0.2906, 0.6223]], "relaxed_in": "r²SCAN", "starting_structure": "a calculated one from the Materials Project"}, "values": {"electron_mass_mₑ": 0.49, "electron_masses_by_direction_mₑ": {"at 24° from [11−1]": 0.46, "at 25° from [1−1−1]": 0.48, "at 14° from [1−11]": 0.54}, "electron_density_of_states_mass_mₑ": 0.49, "effective_density_of_conduction_states_at_300_K_per_cm3": 8.5e+18, "conduction_bottom_at": "Γ", "distance_to_the_next_conduction_band_eV": 2.23, "hole_mass_mₑ": 5.2, "hole_masses_by_direction_mₑ": {"at 10° from b": 2.1, "at 16° from c": 14, "at 5° from the normal to the bc plane": 36}, "hole_density_of_states_mass_mₑ": 9.2, "effective_density_of_valence_states_at_300_K_per_cm3": 7e+20, "valence_top_at": "near k = (0.23, 0.54, 0.46)", "distance_to_the_next_valence_band_eV": 0.0}, "ground_state": {"method": "r²SCAN", "program": "dft", "energy_above_hull_meV_per_atom": 0, "magnetic_order": "none"}, "run_times": {"this_property": ["r²SCAN single point with band energies, 6 runs (24 atoms, 48 k-points): from 8 s (bands at 1 k-point) to 23 s (bands at 297 k-points) on 16 vCPUs (AMD EPYC), summing to 1.7 min.", "BoltzTraP2, band interpolation and Boltzmann transport (24 atoms, 6 bands, 650 irreducible k-points): 14 s on 4 vCPUs (Intel Xeon).", "Together these used 28 vCPU-minutes."]}}